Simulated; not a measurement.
{"material": "amorphous SiO₂/largely crystalline HfO₂ with an oxide layer of 50% Ba and 50% Th", "family": "dipole layers between amorphous silica and largely crystalline hafnia", "design": {"dopant": "Ba", "codopant": "Th", "share": 50}, "added_cations_1e14_per_cm2": {"Ba": 3.63, "Th": 3.63}, "method": "Learned potentials made this structure. NEP89 quenched the two films, and PET-MAD relaxed them, and then, with every mass set to 25 u, melted the middle of the stack at 5000 K, held it at 3200 K for 4.5 ps, cooled it to 1400 K in 9 ps and then to 100 K, and relaxed it. r²SCAN at 500 eV (PAW, Γ point, dipole correction) then relaxed it for up to 12 steps, towards 0.12 eV/Å. Atoms tagged 0 stayed where the potentials put them, and those tagged 2 moved as one body. The undoped stacks' and crystalline oxides' values were calculated beforehand in the DFT code, with the same PAW files. A threshold shift is the vacuum step of a blank, which is the same stack with a layer of HfO₂, less this stack's.", "check_against_measurements": "This method missed its check: for six elements, differences between mean shifts were 0.32 V off, where 0.25 was allowed and predicting no change gives 0.44. That supports a large change's direction, and not its size. The other quantities are unchecked. No measured shift was compared for Ba. No measured shift was compared for Th.", "limits": "There is no silicon channel, gate metal or fixed charge, and the layer was put at the interface by hand. The potentials have no explicit long-range electrostatics. PET-MAD's energies favour large dipoles more than r²SCAN's do, so it probably exaggerates differences between layers. The slab's free faces can set its gap. The melt's height is fixed by an assumed volume for each oxide, which the added thickness mostly repeats.", "note": "This is one small glass. Its step scatters from glass to glass by 0.6 to 1.2 V, depending on the layer, so only the mean of many is a prediction. A state's shares are as the DFT code divides it among the atoms, and another division would give other shares.", "zero_of_the_shifts": "The blank only adds HfO₂ to HfO₂, which should shift nothing, yet its vacuum step lies 0.26 ± 0.05 V from that of the stack with no layer, for an unknown cause. So the zero of these shifts is unsure by about that much, and those from the blank were mostly more negative than the measured ones.", "threshold_shift_of_all_cells_V": {"mean": -1.018, "standard_error": 0.074, "cells": 128, "mean_from_the_stack_with_no_layer": -0.753}, "r2SCAN": {"vacuum_step_hafnia_less_silica_eV": -0.316, "slab_gap_eV": 3.846, "highest_filled_state_shares": {"Si": 0.0, "O": 0.95, "Hf": 0.04, "Th": 0.0, "Ba": 0.0}, "lowest_empty_state_shares": {"Si": 0.2, "O": 0.69, "Hf": 0.01, "Th": 0.01, "Ba": 0.09}, "threshold_shift_V": -1.377, "largest_force_left_eV_per_angstrom": 0.101, "dopants": {"Ba": {"effective_coordination_number": 5.31, "oxygen_bond_angstrom": 2.717, "share_of_its_oxygens_on_Si": 0.81, "share_of_its_oxygens_on_Hf": 0.52}, "Th": {"effective_coordination_number": 5.84, "oxygen_bond_angstrom": 2.362, "share_of_its_oxygens_on_Si": 0.36, "share_of_its_oxygens_on_Hf": 0.73}}, "Si_O_Si_bridges": 38, "oxygens_on_one_Si": 20, "O_O_bonds": 0}, "structure_from_the_learned_potentials": {"cell_angstrom": [10.5, 10.5, 30.0], "elements": "Si O O O O O Si O O O O O Si Si O Si O O O Si O O O Si O Si Si Si O O Si Si O Si Si Si O O O Si Si O Si O O Si O O O O O Si O Si O O O O Si O Si O Si O O O O O O O O O O O O O O O Hf Hf O O O O O Hf Hf Hf Hf O O O O O O O Hf O Hf Hf O Hf O Hf Hf O O O O O Hf O O O O O O Hf O O O Hf O O Hf Hf O Hf O O Hf O Hf Hf O Hf O O O O O O Hf Hf O O Th O Ba Ba Ba O O O Th O O Th O O O O Ba Th", "tags": "11011111001111111000010010000111011000100000100000101010101000101110011111122212122121211121221121222221222111211212211212111112221221221112221111111111111111111111", "positions_angstrom": [[9.823, 2.437, 11.639], [1.82, 5.378, 13.359], [5.498, 1.942, 7.901], [5.828, 8.031, 18.009], [8.453, 3.028, 10.947], [3.73, 8.045, 9.872], [2.594, 6.948, 9.534], [9.77, 5.518, 14.009], [8.62, 5.064, 6.801], [3.021, 6.167, 8.107], [7.457, 10.33, 18.295], [5.824, 6.959, 11.122], [5.145, 8.371, 10.586], [6.992, 3.005, 11.595], [1.041, 7.841, 12.743], [0.443, 4.468, 13.64], [7.977, 5.707, 12.102], [2.45, 4.68, 5.898], [6.457, 4.384, 8.13], [3.416, 8.642, 6.362], [3.221, 0.674, 7.541], [7.871, 5.936, 9.51], [1.993, 8.897, 7.158], [6.089, 3.212, 7.079], [1.909, 1.695, 17.194], [8.752, 9.887, 7.423], [2.376, 6.126, 6.593], [6.188, 8.374, 7.913], [5.011, 3.895, 6.075], [3.93, 1.44, 10.016], [2.219, 6.797, 12.577], [4.73, 0.901, 11.411], [9.232, 0.253, 6.124], [6.967, 5.746, 10.888], [3.04, 5.696, 17.315], [0.744, 7.982, 7.685], [3.233, 3.182, 7.894], [9.786, 8.64, 7.596], [1.115, 7.602, 9.234], [7.53, 5.58, 7.917], [8.826, 3.444, 6.702], [0.48, 1.343, 7.741], [0.002, 1.269, 6.182], [3.533, 9.895, 5.332], [2.434, 6.179, 10.976], [3.462, 3.5, 6.294], [7.404, 2.807, 6.231], [4.726, 8.61, 7.295], [8.807, 0.345, 8.743], [3.287, 2.171, 5.388], [7.435, 7.34, 13.89], [3.953, 1.818, 8.443], [9.462, 1.44, 12.823], [2.821, 0.724, 5.935], [0.801, 3.469, 14.852], [9.991, 2.781, 5.775], [6.202, 1.629, 11.256], [9.069, 2.975, 8.244], [7.402, 8.682, 14.783], [6.768, 6.92, 7.495], [9.789, 1.638, 8.802], [0.836, 6.633, 6.755], [2.178, 0.146, 17.59], [7.237, 9.408, 7.249], [4.954, 9.75, 11.436], [10.471, 1.78, 10.27], [0.263, 3.659, 12.206], [3.229, 7.18, 5.681], [1.272, 0.677, 5.421], [6.158, 4.291, 10.913], [7.095, 3.219, 13.194], [6.248, 8.759, 9.464], [3.869, 4.331, 17.604], [1.344, 3.771, 19.07], [8.366, 8.595, 16.153], [10.055, 5.365, 24.619], [1.998, 5.371, 24.658], [7.566, 3.623, 22.85], [5.052, 6.852, 14.753], [0.85, 0.115, 24.239], [8.682, 1.967, 21.111], [10.092, 3.614, 22.662], [1.999, 8.864, 24.658], [7.586, 6.688, 19.464], [4.8, 5.377, 24.6], [0.762, 0.149, 20.686], [3.43, 8.87, 23.124], [7.875, 6.923, 17.45], [9.398, 10.017, 17.598], [0.722, 8.508, 20.58], [4.801, 1.876, 24.602], [3.577, 1.802, 21.038], [10.092, 7.117, 22.662], [4.841, 7.122, 22.641], [3.534, 8.688, 20.919], [3.66, 7.179, 13.205], [8.683, 5.372, 23.146], [4.81, 0.69, 18.575], [8.682, 1.873, 23.146], [0.85, 7.117, 24.241], [7.568, 7.124, 22.851], [6.091, 0.125, 24.234], [4.8, 8.874, 24.598], [10.419, 3.734, 20.496], [0.852, 3.616, 24.241], [2.312, 0.117, 22.84], [4.84, 3.62, 22.645], [9.399, 1.223, 16.508], [0.544, 5.87, 20.37], [9.755, 0.261, 19.428], [6.092, 3.624, 24.233], [9.32, 5.678, 17.046], [5.758, 4.62, 19.927], [7.24, 5.374, 24.663], [8.375, 3.663, 15.43], [2.314, 3.62, 22.843], [10.055, 8.873, 24.618], [7.697, 0.195, 20.279], [0.889, 9.699, 17.172], [2.002, 1.866, 24.658], [0.914, 2.045, 20.967], [6.092, 7.124, 24.23], [8.697, 5.126, 21.09], [6.304, 1.724, 20.419], [9.444, 7.231, 20.329], [5.561, 9.984, 17.188], [6.067, 9.4, 20.494], [3.431, 1.869, 23.126], [7.242, 1.876, 24.668], [7.564, 0.126, 22.852], [7.351, 3.512, 20.446], [7.24, 8.876, 24.664], [3.43, 5.372, 23.126], [4.411, 0.113, 20.378], [2.312, 7.12, 22.839], [8.682, 8.875, 23.144], [8.599, 8.925, 21.075], [3.66, 6.575, 16.089], [5.525, 5.161, 13.875], [4.839, 0.123, 22.645], [10.06, 1.866, 24.614], [10.09, 0.113, 22.659], [2.131, 7.094, 20.44], [7.639, 5.148, 14.212], [6.744, 6.099, 15.949], [6.162, 0.907, 15.885], [5.521, 7.185, 20.065], [8.944, 3.502, 19.074], [0.698, 7.411, 15.681], [9.181, 8.164, 11.976], [3.825, 4.052, 12.153], [3.072, 6.676, 18.678], [3.486, 10.09, 16.736], [1.53, 5.377, 16.857], [3.571, 3.614, 19.751], [3.363, 5.528, 21.022], [8.009, 9.847, 13.878], [10.389, 3.636, 16.993], [3.986, 1.521, 12.67], [5.839, 8.757, 15.284], [9.454, 8.04, 18.434], [2.315, 0.015, 19.28], [3.79, 2.148, 15.573], [8.053, 1.56, 14.713]]}, "structure_after_r2SCAN": {"cell_angstrom": [10.5, 10.5, 30.0], "elements": "Si O O O O O Si O O O O O Si Si O Si O O O Si O O O Si O Si Si Si O O Si Si O Si Si Si O O O Si Si O Si O O Si O O O O O Si O Si O O O O Si O Si O Si O O O O O O O O O O O O O O O Hf Hf O O O O O Hf Hf Hf Hf O O O O O O O Hf O Hf Hf O Hf O Hf Hf O O O O O Hf O O O O O O Hf O O O Hf O O Hf Hf O Hf O O Hf O Hf Hf O Hf O O O O O O Hf Hf O O Th O Ba Ba Ba O O O Th O O Th O O O O Ba Th", "tags": "11011111001111111000010010000111011000100000100000101010101000101110011111122212122121211121221121222221222111211212211212111112221221221112221111111111111111111111", "positions_angstrom": [[9.79, 2.342, 11.578], [1.771, 5.25, 13.28], [5.498, 1.942, 7.901], [5.661, 7.808, 17.784], [8.415, 2.866, 10.831], [3.696, 7.984, 9.878], [2.558, 6.904, 9.529], [9.706, 5.357, 13.917], [8.62, 5.064, 6.801], [3.021, 6.167, 8.107], [7.249, 10.113, 18.079], [5.795, 6.834, 11.049], [5.116, 8.273, 10.589], [6.945, 2.865, 11.455], [0.979, 7.701, 12.671], [0.396, 4.331, 13.546], [7.928, 5.49, 12.025], [2.45, 4.68, 5.898], [6.457, 4.384, 8.13], [3.416, 8.642, 6.362], [3.221, 0.674, 7.541], [7.876, 5.897, 9.5], [1.993, 8.897, 7.158], [6.089, 3.212, 7.079], [1.724, 1.439, 17.002], [8.752, 9.887, 7.423], [2.376, 6.126, 6.593], [6.188, 8.374, 7.913], [5.011, 3.895, 6.075], [3.902, 1.4, 9.996], [2.158, 6.668, 12.504], [4.715, 0.795, 11.365], [9.232, 0.253, 6.124], [6.914, 5.609, 10.831], [2.857, 5.437, 17.084], [0.744, 7.982, 7.685], [3.233, 3.182, 7.894], [9.786, 8.64, 7.596], [1.098, 7.591, 9.225], [7.53, 5.58, 7.917], [8.826, 3.444, 6.702], [0.48, 1.343, 7.741], [0.002, 1.269, 6.182], [3.533, 9.895, 5.332], [2.36, 6.054, 10.898], [3.462, 3.5, 6.294], [7.404, 2.807, 6.231], [4.726, 8.61, 7.295], [8.807, 0.345, 8.743], [3.287, 2.171, 5.388], [7.372, 7.132, 13.757], [3.953, 1.818, 8.443], [9.427, 1.337, 12.741], [2.821, 0.724, 5.935], [0.753, 3.266, 14.687], [9.991, 2.781, 5.775], [6.194, 1.467, 11.124], [9.069, 2.975, 8.244], [7.267, 8.5, 14.591], [6.768, 6.92, 7.495], [9.789, 1.638, 8.802], [0.836, 6.633, 6.755], [1.991, -0.108, 17.385], [7.237, 9.408, 7.249], [4.906, 9.651, 11.43], [10.522, 1.74, 10.234], [0.2, 3.596, 12.084], [3.229, 7.18, 5.681], [1.272, 0.677, 5.421], [6.115, 4.15, 10.768], [7.008, 3.055, 13.049], [6.214, 8.708, 9.47], [3.651, 4.042, 17.331], [1.148, 3.506, 18.876], [8.213, 8.418, 15.96], [9.797, 5.089, 24.37], [1.74, 5.095, 24.409], [7.308, 3.346, 22.601], [4.946, 6.645, 14.623], [0.592, -0.161, 23.99], [8.461, 1.727, 20.864], [9.835, 3.338, 22.413], [1.742, 8.588, 24.409], [7.391, 6.41, 19.235], [4.542, 5.101, 24.351], [0.56, -0.129, 20.482], [3.173, 8.593, 22.875], [7.707, 6.73, 17.27], [9.206, 9.806, 17.397], [0.509, 8.231, 20.358], [4.544, 1.6, 24.353], [3.325, 1.523, 20.799], [9.834, 6.84, 22.413], [4.583, 6.845, 22.393], [3.315, 8.404, 20.665], [3.622, 7.054, 13.041], [8.425, 5.096, 22.897], [4.586, 0.503, 18.341], [8.425, 1.596, 22.897], [0.593, 6.841, 23.992], [7.31, 6.848, 22.602], [5.833, -0.151, 23.985], [4.542, 8.598, 24.349], [10.205, 3.445, 20.279], [0.594, 3.34, 23.992], [2.054, -0.159, 22.591], [4.582, 3.344, 22.396], [9.218, 0.984, 16.288], [0.321, 5.602, 20.14], [9.54, -0.007, 19.244], [5.835, 3.347, 23.984], [9.123, 5.476, 16.834], [5.538, 4.369, 19.682], [6.982, 5.098, 24.414], [8.274, 3.436, 15.274], [2.057, 3.344, 22.594], [9.798, 8.597, 24.369], [7.476, -0.057, 20.058], [0.69, 9.467, 16.986], [1.744, 1.59, 24.409], [0.678, 1.76, 20.759], [5.835, 6.848, 23.982], [8.464, 4.839, 20.85], [6.092, 1.483, 20.17], [9.237, 6.965, 20.114], [5.374, 9.781, 16.972], [5.831, 9.167, 20.24], [3.174, 1.593, 22.877], [6.985, 1.6, 24.419], [7.307, -0.15, 22.603], [7.139, 3.259, 20.173], [6.982, 8.6, 24.415], [3.173, 5.096, 22.877], [4.167, -0.14, 20.124], [2.054, 6.843, 22.59], [8.425, 8.599, 22.896], [8.354, 8.644, 20.836], [3.491, 6.306, 15.867], [5.449, 5.007, 13.654], [4.581, -0.154, 22.396], [9.802, 1.59, 24.366], [9.833, -0.163, 22.41], [1.911, 6.811, 20.204], [7.547, 4.952, 14.113], [6.575, 5.861, 15.78], [5.972, 0.695, 15.675], [5.321, 6.944, 19.847], [8.768, 3.237, 18.821], [0.509, 7.226, 15.558], [9.132, 7.912, 11.899], [3.76, 3.936, 12.034], [2.924, 6.387, 18.46], [3.294, 9.82, 16.539], [1.327, 5.168, 16.678], [3.39, 3.34, 19.501], [3.126, 5.245, 20.785], [7.855, 9.657, 13.662], [10.223, 3.42, 16.81], [3.997, 1.438, 12.619], [5.701, 8.561, 15.071], [9.262, 7.818, 18.228], [2.12, -0.265, 19.065], [3.551, 1.929, 15.367], [7.877, 1.35, 14.526]]}, "run_times": ["melt and quench of 2 cells with the learned potential PET-MAD, 64 runs (164 atoms): 2,105 to 6,146 s each on 4 vCPUs (AMD EPYC, Intel Xeon).", "r²SCAN relaxation, 128 runs (164 atoms): 163 to 2,644 s each on 16 vCPUs (AMD EPYC, Intel Xeon).", "HSE06 single point, 4 runs (164 atoms): 470 to 730 s each on 16 vCPUs (AMD EPYC, Intel Xeon)."]}